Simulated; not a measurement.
{"film": "Mo5Si3", "face": "Mo₅Si₃(110)", "precursor": "Mo(PF3)6", "co_reactants": ["Si2H6"], "about": "A calculated cycle of thermal atomic layer deposition (ALD), in growth on one face of the film itself, so it says nothing of nucleation on another material. Its values are calculated, and use a measurement only where they say so. The precursor and the process may never have been tried, and volatility wasn't calculated. * marks an adsorbed species, (g) a gas and (s) a solid. Formulas show which atoms are joined, and no multiple bonds.", "caveat": "In rev-vdW-DF2's tests of this slab with Cl, CO and an adatom, a finer k-mesh than the energies' moved an energy of adsorption by up to 0.01 eV (0.7%), a wider cell (where the site was the same) by 0.010 eV (0.5%), and more held layers by 0.11 eV (5.8%), where the percentages are of those energies' mean size.", "conditions": "Mo(PF3)6 at 10 Pa for 2 s, then Si2H6 at 100 Pa for 10 s, each followed by 5 s in vacuum.", "method": {"slab": "The slab was cut from the crystal at rev-vdW-DF2's lattice (a = 9.661, c = 4.905 Å), and is 6.8 Å thick, with its lowest 39% of atoms held and Si outermost. In rev-vdW-DF2 it had the lowest surface energy of 18 endings of 3 low-index faces that aren't polar, each in its smallest cell, at chemical potentials midway between those of the film's equilibria with its two neighbouring solids.", "dft": "Plane-wave PAW DFT in our DFT code. Each adsorbed fragment and each step was calculated alone on a slab about 11 to 14 Å wide. Learned potentials proposed poses and paths, and rev-vdW-DF2 gave the structures and the adsorbates' harmonic vibrations. r²SCAN+rVV10, optB88-vdW and RPBE are single points on those. optB88-vdW is close kin to rev-vdW-DF2, so their agreement shows little. RPBE has no dispersion, and can leave a molecule unbound on those structures, which acts as a false barrier to its landing, so its kinetics means little for bulky precursors.", "network": "The steps were listed by rule: the loss of each ligand, the scissions of small fragments, chosen transfers of H and of ligands, and the ways to volatile products. A step outside that list may be faster. A metal complex or silane that any of our cycles doses is taken only in the pose in which it lands, even where a step makes it on the face. Some have a form that is lower by 0.2 to about 2 eV, so such a step can be far too slow.", "rates": "Harmonic transition-state theory, on the adsorbates' own modes less a saddle's lowest, with those under 50 cm⁻¹ raised to that, and ideal gases with their full entropy. There's no tunnelling, and equivalent paths count once. Diffusion and a molecule's landing in its adsorbed state are assumed to have no barrier. An atom joins or leaves a solid, with no barrier, as a bare adatom. On a flat face a lone one usually lies well above the solid, so the last ligand may leave more easily at a real step or island. A metal atom can also do so with one of the face's O, as at a kink, and in a further run with one halogen. Either can give etching, which may or may not be real. Where DFT's layers of a compound film's own elements, or of Al or Zn, gather into islands, atoms also pass straight between those and the solids, which can speed etching as well as growth, though a step's values are a lone adatom's. Other atoms first have to leave theirs.", "simulation": "Our own mean-field rate equations, with 15 sites a nm² and nothing fitted to measurements, ran from the clean face for up to 100 cycles. Residues can go on building up for thousands, so even a growth that isn't marked as still changing may later fall, or stop. By-products never return, one with a metal, Si or B but no C or H leaves no faster than its vapour pressure in that functional allows (where it isn't also a reactant, and the calculated solids and 100 Pa of O2 can make it up; RPBE's is often many powers of ten above the others', and can give false etching), and the face keeps its structure. In a cycle, residues stay on top and block the face, and a solid that their chemical potentials favour is only noted. The precursor was also run by itself, on the steps that all its cycles on this face share, and once more with its metal's carbides, nitrides, oxides and phosphides free to grow and one atomic layer of the film within reach. Any carbon of its own can also become graphite, with no barrier, in a third such run, and in no other. In those three its own O, and its N except on a nitride, are crowded as its other fragments are. No other solid has a surface of its own, so the model can miss the growth of an oxide that ends a real window. The cycles ended sooner only where they repeated exactly, or were very slow to integrate. Any others are marked as still changing if their deposit varied by over 5% plus 0.005 atoms a nm² in the last 30, unless they swing. A swing's mean can depend on the time steps. The metal and each calculated compound of the film's two elements can grow, with no barrier to nucleation or to mixing, though a bare metal atom reaches a compound only through its pure solid, and one atomic layer of the earlier film can react in each cycle, or in the whole of a reactant's run by itself. Many windows rest on that depth. Si or B that nothing takes up stays adsorbed, so its dose limits itself by assumption. Bare foreign adatoms that are under 1e-20 a site name no solid, unless the face also holds islands of them, or bare carbon chains.", "crowding": "A fragment's binding weakens as in DFT's layers of it, or of one with the same two or more atoms other than H, and steeply beyond the densest, which a small cell can make too sharp for a large ligand. Any other, and NH3, is raised by the layer's spreading pressure times its van der Waals footprint, and if it's volatile by at most its binding. Any attraction in DFT's layers is left out, unless single atoms gather into islands. A gas with a calculated vapour pressure counts as volatile above 1e-4 Pa, a sharp switch that can itself start or stop the growth. Only this cycle's own layers lend their curves, so another cycle on this face may crowd the same fragment differently. A molecule that may lie on top of the layer takes almost no room, so one that evaporates slowly can pile up past a layer. A metal complex's saddle is raised as its reactants are, and any other by the mean of its two sides. There are no hydrogen bonds between unlike species, so NH3 and H2O are hindered too much. In 5678 of our rev-vdW-DF2 calculations of a fragment or a saddle in a layer of another, made after this rule was chosen, the mean rise was 0.52 eV, and 0.80 eV by this rule, whose mean error was 0.50 eV (77% of the rises' mean size). 40% of those layers were of O, CO, Cl or F, and 75% on pure metals. A full layer can jam, since a step's products need their whole size in it, which can give a false lack of growth. Growth can be very sensitive to those sizes: making one residue 7% smaller cut one cycle's a hundredfold, and giving fragments that differ only in H their own sizes, in place of one, moved some onsets by over 200 K, in several functionals alike. The model also assumes that H crowds only H, that bare metal atoms crowd only each other, that a co-reactant's own O, N, halogen, Si, B, Al or Zn species crowd only each other (but for O beside a halide or oxide precursor), and that all the rest crowd each other. In DFT's layers those groups do crowd each other. The assumption stands in for a real layer's defects and for reactions on top of it, so the groups' amounts can add up to more than a real face holds. One further run has a single group."}, "checks_against_measurements": ["This model missed our pass mark against published processes (70% of each outcome right, and temperatures within 50 K, better than guessing their median and 75% in order). So did an earlier version, whose cases guided its changes. It ran at its own doses, on flat faces, and is fitted to no case, but wasn't built blind to any. Growth counted, self-limited or not, at any temperature that the paper tried, unless one foreign solid stayed favoured. The figures are rev-vdW-DF2's. Its new cases are too few for a pass. Of 6 processes that grew the metal, it grew it in 3, but all of those are just old cases with one more dose. In 6 that grew an oxide or a nitride, it grew no metal, but nothing else either. For 7 precursors, its temperatures of decomposition were a mean 219 K from the published ones (42% of the absolute temperature; +162 K with its sign), or 120 K (23%; +40 K) if their carbon can become graphite, against 85 K for guessing their median. Many of the published ones are only upper bounds, and one is disputed. On the old cases, which are no test of the changes, it grew the metal in 19 of the 24 that did (RPBE in 4, and rev-vdW-DF2 in 2 if every adsorbate crowds every other), and wrongly in 3 of the 11 that didn't. It was off by 78 K (16%; +58 K) in 18 lowest reported temperatures of growth, against 47 K for guessing, and by 267 K (50%; +255 K) in 8 of decomposition, or 126 K (24%; +37 K) with graphite, against 86 K. Temperatures outside 50 to 650 °C count as those ends, and without graphite 9 of the 15 precursors didn't decompose below 650 °C. Most of the processes that grew the metal burn the ligands of Ru, Rh or Ir, and none confirms the model's growth from a chloride, or of a silicide or an aluminide.", "The model also missed our pass mark on published processes for Co, Cu, Ni, Pt, W and four nitrides, with no silicide or aluminide among them. They were listed beforehand, but the model was then changed after runs on closely related cycles, and a few weren't calculated. In rev-vdW-DF2 it grew the metal in 13 of 15 that did (7 if every adsorbate crowds every other, and 4 in RPBE), though two of those were only a Cu precursor's own decomposition. The count stayed at 13 until more of nitrogen's steps were added, which made it 14, but that came after these results had been seen, so the gain is no test. It grew the metal in just 2 of 12 more that had been set aside as poorer tests. It grew a conducting nitride in 2 of 10 that did, and only from 450 °C. Of 28 that gave an oxide, another nitride or nothing, it wrongly grew the conductor in 11 (4 with that crowding), and nothing in 14. With O₂ or O₃ as the only co-reactant, all 12 processes of Co, Cu, Ni and W really gave oxides, but it gave the metal in 7. It was off by a mean 122 K (23% of the absolute temperature; +89 K with its sign) in 11 lowest reported temperatures of growth, most of all on the nitrides, against 79 K for guessing their median. In 11 temperatures of decomposition, many only bounds and none on Cu or Ni, it was off by 264 K (51%; +264 K), or 135 K (26%; +84 K) with graphite, against 66 K. Those figures count as 650 °C the 2 that didn't grow below that, and the 7 that didn't decompose (1 with graphite).", "Against the tabulated enthalpies of 26 whole reactions of 12 precursors (halides, carbonyls and RuO₄), for each molecule of precursor, the mean absolute error was 1.57 eV (47% of the mean size) in rev-vdW-DF2, 1.59 (47%) in r²SCAN+rVV10, 1.94 (57%) in optB88-vdW and 1.76 (52%) in RPBE. Every one was too far uphill in every method, so the methods' spread doesn't show this error. VASP repeated three of them in all but RPBE, and was a further 0.05 to 0.36 eV uphill (2% to 13% of the error). In rev-vdW-DF2, 93 differences between them of over 0.3 eV (5.1 on average) were 15% off, and 95% had the right sign. So rev-vdW-DF2 missed our pass mark (0.5 eV and 15%). For 3 that burn two precursors' ligands, the mean absolute error was 5.53 eV (8.9% of the mean size) in rev-vdW-DF2, 4.46 (7.1%) in r²SCAN+rVV10, 5.67 (9.1%) in optB88-vdW and 4.88 (7.8%) in RPBE. So rev-vdW-DF2 missed our pass mark (the same).", "Against 15 barriers of small molecules on Ru, Rh, Ir and NiAl, derived from measurements (three are those of functionals that match molecular beams, one of them RPBE), the mean absolute error was 0.41 eV (46% of the mean size) in rev-vdW-DF2, 0.50 (55%) in r²SCAN+rVV10, 0.35 (39%) in optB88-vdW and 0.16 (18%) in RPBE. On average rev-vdW-DF2 put the 7 from the gas 0.56 eV (77%) too low, the 5 splittings on the surface 0.29 eV (31%) too low and the 3 recombinations 0.28 eV (22%) too high. In rev-vdW-DF2, 29 differences between them of over 0.2 eV (0.87 on average) were 58% off, and 86% had the right sign. So rev-vdW-DF2 missed our pass mark (0.2 eV and 25%, with differences under 50% off and 85% right in sign). RPBE met it. Trends between faces are barely tested. No measured case had a halogen, a precursor or a large ligand, or was on Mo or a silicide.", "Against 9 binding energies of H, O and small molecules on Ru, Rh and Ir, derived from measurements, the mean absolute error was 0.33 eV (29% of the mean size) in rev-vdW-DF2, 0.49 (43%) in r²SCAN+rVV10, 0.33 (29%) in optB88-vdW and 0.29 (25%) in RPBE. In rev-vdW-DF2, all of them were too strong. RPBE's error is mostly that of NH₃ and two alkanes, which it binds too weakly or not at all. In rev-vdW-DF2, 7 differences between them of over 0.2 eV (0.61 on average) were 25% off, and 100% had the right sign. So rev-vdW-DF2 missed our pass mark (0.2 eV and 25%, with differences under 50% off and 85% right in sign). Trends between faces are barely tested. No measured case had a halogen, a precursor or a large ligand, or was on Mo or a compound."], "this_network": {"fragments": 36, "steps": {"with a saddle": 34, "with no saddle on their lowest proposed path": 1, "with an estimated top": 1, "dropped, since a fragment of theirs falls apart by itself": 2, "left out for want of a value": 1}, "layers": 9, "left_out": ["Mo(PF3)3* → Mo(PF3)2* + PF3*"]}, "how_steps_are_given": "Each functional's list is the reaction energy and the barrier (electronic, in eV), and log10 of the rate constant per second at 200, 300 and 400 °C. All are for the bare face, and count from reactants that lie apart, so crowding changes them. A rate is the constant times each reactant's coverage, and a landing's is for one site at its dose's pressure. The bonds and the prefactor are rev-vdW-DF2's, and the prefactor goes with the electronic barrier at 300 °C. The lists of fastest steps rank only scissions, chosen transfers and desorption, and not additions or most other reverse steps, which may be faster.", "cycle": {"no_result": "The steps that have a value don't close into a cycle that gives only the film and gases."}, "competing_reactions": {"fastest_steps_of_each_reactant_and_ligand": {"Mo(PF3)6*": [{"step": "Mo(PF3)6* → Mo(PF3)6(g)", "rev-vdW-DF2": [0.48, 0.48, 13.0, 13.1, 13.1], "r²SCAN+rVV10": [0.59, 0.59, 12.0, 12.9, 13.1], "optB88-vdW": [0.69, 0.69, 11.0, 12.0, 12.8], "RPBE": [-0.26, 0.0, 13.0, 13.1, 13.1], "log10_prefactor": 17.3}, {"step": "Mo(PF3)6* → Mo(PF3)5* + PF3*", "rev-vdW-DF2": [-0.85, 1.34, -0.8, 1.7, 3.4], "r²SCAN+rVV10": [-1.07, 1.42, -1.6, 1.0, 2.9], "optB88-vdW": [-0.8, 1.23, 0.4, 2.7, 4.3], "RPBE": [0.47, 1.61, -3.6, -0.6, 1.4], "bonds_at_the_saddle": "Mo–P 3.77 Å", "log10_prefactor": 13.5}], "PF3*": [{"step": "PF3* → PF3(g)", "rev-vdW-DF2": [1.23, 1.23, 4.4, 6.5, 7.9], "r²SCAN+rVV10": [1.5, 1.5, 1.5, 4.1, 5.9], "optB88-vdW": [1.23, 1.23, 4.4, 6.4, 7.9], "RPBE": [0.61, 0.61, 11.0, 12.0, 12.6], "log10_prefactor": 17.3}, {"step": "PF3* → PF2* + F*", "rev-vdW-DF2": [-1.05, 0.84, 3.8, 5.3, 6.4], "r²SCAN+rVV10": [-1.02, 0.93, 2.8, 4.5, 5.7], "optB88-vdW": [-1.05, 0.88, 3.4, 5.0, 6.1], "RPBE": [-1.06, 0.87, 3.5, 5.0, 6.2], "bonds_at_the_saddle": "P–F 1.93 Å", "log10_prefactor": 12.7}]}, "by_thermodynamics": {"about": "Each reactant's most favourable overall reaction by itself or with the film, whatever its rate, among the calculated solids and this network's gases, by rev-vdW-DF2's free energy at 300 °C.", "Mo(PF3)6": {"reaction": "17/8 Mo5Si3(s) + Mo(PF3)6(g) → 15/8 Mo3Si(s) + 6 MoP(s) + 9/2 SiF4(g)", "electronic energy, and free energy at 200, 300 and 400 °C with each gas at 1 bar, in eV": {"rev-vdW-DF2": [-16.1, -18.45, -18.89, -19.32], "r²SCAN+rVV10": [-16.38, -18.72, -19.16, -19.6], "optB88-vdW": [-16.5, -18.85, -19.29, -19.72], "RPBE": [-15.41, -17.76, -18.2, -18.63]}, "agreement": "The functionals agree on the sign at 300 °C, where they differ by up to 1.09 eV, or 6% of its mean size."}, "Si2H6": {"reaction": "2/7 Mo5Si3(s) + Si2H6(g) → 10/7 MoSi2(s) + 3 H2(g)", "electronic energy, and free energy at 200, 300 and 400 °C with each gas at 1 bar, in eV": {"rev-vdW-DF2": [-1.66, -2.59, -2.76, -2.93], "r²SCAN+rVV10": [-1.66, -2.59, -2.76, -2.93], "optB88-vdW": [-1.24, -2.17, -2.34, -2.52], "RPBE": [-1.24, -2.17, -2.34, -2.51]}, "agreement": "The functionals agree on the sign at 300 °C, where they differ by up to 0.42 eV, or 16% of its mean size."}}, "decomposition_in_the_gas": {"method": "Single points in Gaussian bases in our DFT code, on PBE0-D3(BJ) structures, for the single steps that a search with the learned potential OrbMol-v2 found likeliest. Saddles have transition-state theory's rates, and bonds that break without one a ceiling, from rejoining at every collision. The rates are for 10 Pa of the vapour in 100 Pa of N2, and are forward ones alone, so less is lost where the products rejoin. Surfaces, chains and routes of several steps aren't counted, and can be far faster. Against 5 measured rates of silanes' and aluminium alkyls' eliminations at high pressure, the rates were off by a mean factor of 18.1 in ωB97M-V, 19.8 in PBE0-D3(BJ) and 86.0 in r²SCAN-D4. As free-energy barriers, in ωB97M-V, 8 differences between them of over 0.2 eV (0.68 on average) were 29% off, and 100% had the right sign. So ωB97M-V missed our pass mark (tenfold, with differences under 50% off and 85% right in sign). No transition metal's rate was checked, nor the slowing at low pressure. These rates aren't in the simulation.", "Mo(PF3)6": {"fastest_at_400_°C": "Mo(PF3)6 → Mo(PF3)5 + PF3", "log10 of a ceiling on the calculated channels' forward rate per second at 200, 300 and 400 °C": {"ωB97M-V": [0.9, 4.5, 6.5], "PBE0-D3(BJ)": [0.1, 3.7, 6.2], "r²SCAN-D4": [0.7, 4.3, 6.5], "ωB97M(2)": [-0.1, 3.6, 6.1]}}, "Si2H6": {"fastest_at_400_°C": "Si2H6 → SiH4 + SiH2", "doubts": ["Some of these results are doubtful; see the notes after them."], "log10 of the calculated channels' forward rate per second at 200, 300 and 400 °C": {"ωB97M-V": [-7.6, -3.8, -1.2], "PBE0-D3(BJ)": [-9.8, -5.4, -2.5], "r²SCAN-D4": [-9.9, -5.5, -2.6], "ωB97M(2)": [-8.0, -4.1, -1.5], "CCSD(T)": [-8.0, -4.1, -1.5]}, "notes_on_the_results": {"doubts": ["This molecule is one of the check's. At 327 °C and high pressure, ωB97M-V's rate for single molecules is 25 times too fast."]}}}}, "simulated_growth": {"no_result": "Whether it grows is unknown, since a step or a species that a cycle may need has no value."}}